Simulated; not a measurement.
{"formula": "CaBi2ZrO6", "space_group": "R3", "property": "relaxed structure and formation energy", "method": {"name": "r²SCAN", "program": "dft", "known_error": "On oxides and halides in our tests, it missed measured formation enthalpies by 0.07 eV per atom and volumes by 1% on average. Its competing phases and elements may have used any of our builds. Put on one zero, their energies agreed within 0.13 meV per atom in nine of ten, but about one magnetic run in fifty ended in another state."}, "notes": ["A learned potential took the relaxation's first steps, and DFT finished it. No distortion of lower symmetry was looked for, except any that an order of spins or orbitals brings, so the crystal may be unstable against one.", "The values with spin–orbit coupling rest on a further run, with no atom moved. All the others leave it out. In our tests on four compounds of Pb, formation energies lay 0.12 eV per atom below measured enthalpies on average without the coupling, and 0.03 below with it.", "The hull is built from a list of measured and predicted phases of these elements, in the same method. Most of those were relaxed by a learned potential and then loosely by DFT, which in a few left the potential's cell as it was.", "In our tests the cohesive energies of 22 transition metals missed by 0.4 eV per atom on average, and a compound carries its elements' errors in proportion.", "Without spin–orbit coupling, which lowers free atoms of Tl, Pb, Bi and Po, the cohesive energy is too high.", "A label such as Bi1 counts that element's sites, in the structure's order.", "Our list of phases has no other structure of this formula, so none was compared.", "With spin–orbit coupling a gap in r²SCAN is usually too narrow, so it needn't be nearer the real one than the gap without."], "structure": {"cell": {"a": 5.932, "c": 14.879}, "sites": [["Ca", "3a", 0, 0, 0], ["Bi", "3a", 0, 0, 0.2172], ["Bi", "3a", 0, 0, 0.714], ["Zr", "3a", 0, 0, 0.5042], ["O", "9b", 0.0148, 0.4199, 0.7804], ["O", "9b", 0.0271, 0.7503, 0.6087]], "relaxed_in": "r²SCAN", "before_relaxation": {"source": "a calculated one from the Alexandria database", "space_group": "R3", "cell": {"a": 5.946, "c": 15.166}, "sites": [["Ca", "3a", 0, 0, 0], ["Bi", "3a", 0, 0, 0.2172], ["Bi", "3a", 0, 0, 0.7141], ["Zr", "3a", 0, 0, 0.5036], ["O", "9b", 0.0112, 0.405, 0.7783], ["O", "9b", 0.0191, 0.7406, 0.6067]]}}, "values": {"formation_energy_eV_per_atom": -2.393, "energy_above_hull_meV_per_atom": 46, "cohesive_energy_eV_per_atom": 5.33, "band_gap_eV": 3.61, "gap_is_direct": false, "least_direct_gap_eV": 3.71, "density_g_per_cm3": 7.09, "volume_Å3_per_atom": 15.12, "magnetic_order": "none", "formation_energy_with_spin_orbit_eV_per_atom": -2.301, "band_gap_with_spin_orbit_eV": 3.03, "least_direct_gap_with_spin_orbit_eV": 3.09, "dimensions_of_bonding": 3, "is_polar": true, "nearest_neighbours_Å": {"Zr–O": 2.05, "Bi–O": 2.22, "Ca–O": 2.28}, "neighbours": {"Ca": "6 O (3 at 2.28 and 3 at 2.41 Å) [CaO₆ octahedron, angles 76 to 107°]", "Bi1": "6 O (3 at 2.31 and 3 at 2.48 Å)", "Bi2": "6 O (3 at 2.22 and 3 at 2.64 Å)", "Zr": "6 O (3 at 2.05 and 3 at 2.21 Å) [ZrO₆ octahedron, angles 76 to 104°]", "O1": "1 Zr at 2.05 Å, 2 Bi at 2.31 and 2.64 Å and 1 Ca at 2.41 Å", "O2": "1 Zr at 2.21 Å, 2 Bi at 2.22 and 2.48 Å and 1 Ca at 2.28 Å"}, "shortest_distances_of_other_pairs_Å": {"Bi–Zr": 3.12, "Ca–Bi": 3.23}, "lowest_mixture_of_other_formulas": [{"formula": "Bi2O3", "space_group": "P2_1/c", "share_of_atoms": 0.5, "formation_energy_eV_per_atom": -1.284, "structure_is_from": "the Materials Project"}, {"formula": "CaZrO3", "space_group": "Pnma", "share_of_atoms": 0.5, "formation_energy_eV_per_atom": -3.595, "structure_is_from": "the Materials Project"}], "energy_above_that_mixture_meV_per_atom": 46}, "notes_on_the_results": {"notes": ["Through its 6 O, Ca shares a face with 1 Bi, edges with 3 Bi, and corners with 3 Bi and 6 Zr. Through its 6 O, Bi1 shares a face with 1 Ca, edges with 3 Zr, and corners with 3 Ca and 6 Bi (Bi–O–Bi 119 to 127°). Through its 6 O, Bi2 shares a face with 1 Zr, edges with 3 Ca, and corners with 6 Bi (Bi–O–Bi 119 to 127°) and 3 Zr. Through its 6 O, Zr shares a face with 1 Bi, edges with 3 Bi, and corners with 6 Ca and 3 Bi.", "The formation energy is relative to fcc Ca, rhombohedral Bi, ω-Zr (lower in r²SCAN than its usual form) and O₂ molecules.", "No moments survive from a start with parallel spins.", "The band gap is indirect, from a point near k = (0.29, 0, 1.43) to the zone-boundary point k = (0, 0.5, 1). The least direct gap lies at the zone-boundary point k = (0, 0.5, 1). Here k is in the reciprocal axes of the conventional cell.", "Without spin–orbit coupling, a wide gap in r²SCAN of an oxide of Bi is typically within about 10% of the measured edge of absorption."]}, "run_times": {"relaxation_and_ground_state": ["The learned potential PET-MAD, first guess at the structure, which DFT may not use (10 atoms): 16 s on 4 vCPUs (Intel Xeon).", "r²SCAN single point, 3 runs (10 atoms): from 5 s (50 k-points) to 15 s (320 k-points) on 4 vCPUs (AMD EPYC), summing to 31 s.", "r²SCAN relaxation (10 atoms, 4×4×4 k-mesh, 8 steps): 13 s on 4 vCPUs (AMD EPYC).", "r²SCAN single point with band energies, 3 runs (10 atoms, 4×4×4 k-mesh): from 8 s (bands at 15 k-points) to 15 s (bands at 38 k-points) on 4 vCPUs (AMD EPYC), summing to 38 s.", "r²SCAN+SOC single point with band energies (10 atoms, 50 k-points, bands at 9 k-points): 15 s on 4 vCPUs (AMD EPYC).", "r²SCAN+SOC single point with band energies (10 atoms, 50 k-points, with a search for the band edges over many further k-points): 17 s on 16 vCPUs (AMD EPYC).", "Together these used 12 vCPU-minutes."]}}